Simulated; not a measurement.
{"step": "SiCl3CH3* → SiCl2CH3* + Cl*", "face": "W(110)", "about": "Part of a network of reactions for the thermal atomic layer deposition of W on itself. The slab was cut from the crystal at rev-vdW-DF2's lattice (a = 3.172 Å), and is 6.7 Å thick, with its lowest 50% of atoms held. In rev-vdW-DF2's tests of this slab with Cl, CO and an adatom, a finer k-mesh than the energies' moved an energy of adsorption by up to 0.04 eV (2.1%), a wider cell (where the site was the same) by 0.010 eV (0.5%), and more held layers by 0.02 eV (0.8%), where the percentages are of those energies' mean size.", "method": "Plane-wave PAW DFT in our DFT code. rev-vdW-DF2 made the structures and vibrations, from starts that learned potentials proposed, and r²SCAN+rVV10, optB88-vdW and RPBE are single points on those structures. optB88-vdW is close kin to rev-vdW-DF2, so their agreement shows little, and RPBE has no dispersion, so it binds large fragments too weakly. A star marks what is adsorbed. Each fragment is alone in its cell on a clean face, where a film that grows is crowded and rough. Energies are electronic, with no zero-point energy unless they say so. The slab is W64, with its lowest 32 atoms held, in a cell of 1.14 nm² by 25 Å, with a dipole correction. Its k-mesh is 3×3 for structures and 3×3 for energies, which are extrapolated from a Gaussian smearing of 0.2 eV. Each energy had a search for lower electronic states. rev-vdW-DF2's also tested for a magnet, and the other methods have spin only where it found one. Wavenumbers are with the slab held still, so by the reduced mass the stretch of a bond to one of its atoms is too low, by up to about half where that atom is much the lighter. Reactants and products are each at their lowest found, and apart, from runs that aren't among those timed here. For a metal complex that any cycle doses, a whole silane, H2, O2, O3 and N2O, that is only among the forms in which it lands from the gas. Free molecules and solids were relaxed in rev-vdW-DF2 too, in cells and meshes of their own, and each method has one cutoff for them and the slab. Atoms count as bonded within 1.22 times the sum of their covalent radii plus 0.1 Å, and hollows of different stacking aren't told apart.", "search": "The learned potential PET-MAD began 18 scans and 40 guesses with the bonds half made, and refined the lowest, which it also tried at 24 other places. Another learned potential climbed from 32 copies of the lowest tops. DFT tried 2 of the lowest paths, and a lower one may exist. Moves between sites and conformers are taken to be faster than the step. One calculator jumped between all these structures, which is the likely cause of any warning on its trajectory's energy.", "known_errors": ["Against 15 barriers of small molecules on Ru, Rh, Ir and NiAl, derived from measurements (three are those of functionals that match molecular beams, one of them RPBE), the mean absolute error was 0.41 eV (46% of the mean size) in rev-vdW-DF2, 0.50 (55%) in r²SCAN+rVV10, 0.35 (39%) in optB88-vdW and 0.16 (18%) in RPBE. On average rev-vdW-DF2 put the 7 from the gas 0.56 eV (77%) too low, the 5 splittings on the surface 0.29 eV (31%) too low and the 3 recombinations 0.28 eV (22%) too high. In rev-vdW-DF2, 29 differences between them of over 0.2 eV (0.87 on average) were 58% off, and 86% had the right sign. So rev-vdW-DF2 missed our pass mark (0.2 eV and 25%, with differences under 50% off and 85% right in sign). RPBE met it. Trends between faces are barely tested. No measured case had a halogen, a precursor or a large ligand, or was on Mo or a silicide.", "A random 162 steps were searched again on PET-MAD alone, about three times as hard and from another seed. In rev-vdW-DF2 its top was over 0.1 eV lower (about 14% of a typical barrier) in 24, and that much higher in 11. Only 10 of the lower ones were converged saddles that lead to the products, and those were at most 0.5 eV lower.", "As a test of the program alone, VASP made r²SCAN+rVV10 single points on the same structures for 1099 steps of smaller fragments without spin. Its barriers differed from our DFT code's by a mean 0.004 eV (0.6% of their mean size), and by at most 0.03."], "outcome": "The top is a saddle that was converged on DFT's forces, with a negative curvature along its mode. DFT relaxations from its two sides gave the structures before and after it. Those could stop at 0.05 eV/Å, so either may be a shelf and no true minimum.", "top_above_the_reactants_eV": {"rev-vdW-DF2": 0.17, "r²SCAN+rVV10": 0.16, "optB88-vdW": 0.23, "RPBE": 0.43, "range": "0.27 eV, 109% of their mean size (0.07 eV without RPBE)"}, "top_above_the_free_molecule_eV": {"rev-vdW-DF2": -0.47, "r²SCAN+rVV10": -0.62, "optB88-vdW": -0.46, "RPBE": 0.83, "range": "1.45 eV, 244% of their mean size (0.16 eV without RPBE)", "signs": "differ, but only by RPBE's"}, "reaction_energy_eV": {"rev-vdW-DF2": -2.43, "r²SCAN+rVV10": -2.62, "optB88-vdW": -2.3, "RPBE": -2.05, "range": "0.57 eV, 24% of their mean size (0.32 eV without RPBE)", "signs": "agree"}, "rates": {"about": "By transition-state theory, at kT/h over the highest in free energy of the top and the two sides, with no tunnelling, diffusion or count of equivalent paths. Where two fragments meet, a constant is per site, and is to be multiplied by both coverages. The adsorbate's atoms vibrate harmonically on a rigid slab, with imaginary modes and those under 50 cm⁻¹ raised to that, which understates the entropy of what is loosely bound.", "°C": [200, 300, 400], "forward": {"rev-vdW-DF2_zero_point_change_to_the_top_eV": 0.0, "rev-vdW-DF2_prefactor_over_the_top_at_300_°C_per_s": "1.9e+12", "log10_rate_constant_per_s": {"rev-vdW-DF2": [10.5, 10.8, 11.0], "r²SCAN+rVV10": [10.6, 10.9, 11.1], "optB88-vdW": [9.8, 10.3, 10.6], "RPBE": [7.7, 8.5, 9.1], "range": [2.9, 2.4, 2.0], "range_without_RPBE": [0.8, 0.6, 0.5]}}, "backward": {"rev-vdW-DF2_zero_point_change_to_the_top_eV": 0.01, "rev-vdW-DF2_prefactor_over_the_top_at_300_°C_per_s": "9.5e+12", "log10_rate_constant_per_s": {"rev-vdW-DF2": [-14.8, -10.0, -6.6], "r²SCAN+rVV10": [-16.7, -11.5, -7.9], "optB88-vdW": [-14.1, -9.4, -6.1], "RPBE": [-13.5, -8.9, -5.6], "range": [3.2, 2.6, 2.3], "range_without_RPBE": [2.6, 2.1, 1.8]}}, "from_the_gas": {"about": "Of an ideal gas that is trapped at every collision, and then either leaves or takes this step, on 15 sites a nm².", "collisions_per_site_and_s_at_10_Pa": [6600.0, 6000.0, 5500.0], "log10_chance_per_collision": {"rev-vdW-DF2": [-0.1, -0.4, -0.7], "r²SCAN+rVV10": [0.0, 0.0, -0.1], "optB88-vdW": [-0.1, -0.5, -0.8], "RPBE": [-13.3, -11.6, -10.3], "range": [13.3, 11.6, 10.2], "range_without_RPBE": [0.1, 0.5, 0.7]}}}, "in_rev-vdW-DF2": {"apart": {"SiCl3CH3*": "Cl to 1 W (×2)", "SiCl2CH3*": "Si to 3 W; Cl to 1 W (×2)", "Cl*": "Cl to 3 W"}, "along_the_path": {"before": {"eV_against_the_top_on_the_structures_mesh": -0.13, "parting_Si5–Cl7_Å": 2.07, "bonded": "Cl to 1 W (×3)"}, "top": {"eV_against_the_top_on_the_structures_mesh": 0.0, "parting_Si5–Cl7_Å": 2.1, "bonded": "Cl to 1 W (×3)"}, "after": {"eV_against_the_top_on_the_structures_mesh": -2.24, "parting_Si5–Cl7_Å": 3.25, "bonded": "Si to 3 W; Cl to 1 W (×2); Cl to 3 W"}}, "at_the_top": {"bonds_to_the_slab_Å": {"Cl6–W(s)": [2.67], "Cl7–W(s)": [2.75], "Cl8–W(s)": [2.67]}, "own_bonds_Å": {"C1–H2": 1.1, "C1–H3": 1.1, "C1–H4": 1.1, "C1–Si5": 1.86, "Si5–Cl6": 2.1, "Si5–Cl7": 2.1, "Si5–Cl8": 2.1}, "bader_charge_e": -0.23, "bader_charges_e": {"C1": -0.72, "H2": 0.04, "H3": 0.04, "H4": 0.04, "Si5": 2.63, "Cl6": -0.75, "Cl7": -0.76, "Cl8": -0.75}, "work_function_eV": {"clean": 5.02, "with_it": 3.86}, "d_band_centre_of_the_bonded_atoms_when_clean_eV": 0.0, "largest_move_of_a_slab_atom_Å": 0.07, "wavenumbers_cm-1": "147i 50 52 54 85 86 118 127 150 189 214 216 327 481 485 696 786 787 1244 1400 1401 2949 3034 3036", "structure_Å": "C1 0.00 0.00 5.05; H2 0.10 1.03 5.42; H3 -0.94 -0.43 5.42; H4 0.84 -0.60 5.42; Si5 0.00 0.00 3.19; Cl6 1.87 0.85 2.72; Cl7 -1.67 1.18 2.71; Cl8 -0.18 -2.04 2.72; W(s) 1.61 0.83 0.06; W(s) -1.14 0.81 0.04; W(s) -0.25 -1.80 0.06"}}, "notes": ["SiCl3CH3* is taken as it lands from the gas, with no full bond from its Si to the slab. A form with one may be much lower, and may be the one in which it lands on another face.", "In RPBE the reactant lies above the free molecule at this structure, so that method's rates here mean little."], "run_times": ["a search for a fragment's poses with the learned potential PET-MAD (72 atoms): 262 s on 16 vCPUs (Intel Xeon).", "a search for a step's saddles with the learned potential PET-MAD (72 atoms): 556 s on 16 vCPUs (AMD EPYC).", "rev-vdW-DF2 search for a saddle and its ends in our DFT code, with the learned potential PET-MAD choosing the steps (72 atoms): 3,865 s on 16 vCPUs (Intel Xeon).", "rev-vdW-DF2 relaxation of a slab in our DFT code (64 atoms): 78 s on 16 vCPUs (Intel Xeon).", "rev-vdW-DF2 single point on a slab in our DFT code, with a search for lower electronic states, 3 runs (64 to 72 atoms): 122 to 373 s each on 16 vCPUs (AMD EPYC, Intel Xeon).", "r²SCAN+rVV10 single point on a slab in our DFT code, with a search for lower electronic states, 2 runs (64 to 72 atoms): 138 to 151 s each on 16 vCPUs (AMD EPYC).", "optB88-vdW single point on a slab in our DFT code, with a search for lower electronic states, 2 runs (64 to 72 atoms): 45 to 82 s each on 16 vCPUs (AMD EPYC).", "RPBE single point on a slab in our DFT code, with a search for lower electronic states, 2 runs (64 to 72 atoms): 29 to 388 s each on 16 vCPUs (AMD EPYC, Intel Xeon).", "searches for saddles and their ends with a learned potential, and not DFT (72 atoms): 14 s on one shared H100.", "rev-vdW-DF2 force constants of an adsorbate by finite differences in our DFT code, 2 runs (72 atoms): 599 to 1,007 s each on 16 vCPUs (AMD EPYC)."]}